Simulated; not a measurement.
{"formula": "CrNi3Ir", "space_group": "P2_1/m", "property": "altermagnetism and spin splitting", "method": {"name": "r²SCAN", "program": "dft", "known_error": "Its classing of a given order agreed with a second analysis for all 137 antiferromagnets in our tests, so it is as sure as the calculated order and structure."}, "notes": ["The values leave out spin–orbit coupling.", "The remaining notes are on the crystal's structure and ground state.", "r²SCAN puts the magnetic metals Cr, Fe and Co too low in energy beside many of their compounds, so one that has been made can seem unstable, most of all where that element is among its competing phases.", "r²SCAN can give a metal moments that are too large, or that the real one lacks, and can choose the wrong order."], "values": {"is_altermagnet": false, "largest_spin_moment_within_a_sphere_μB": 2.55}, "structure": {"cell": {"a": 4.459, "b": 4.134, "c": 6.763, "beta": 109.1}, "sites": [["Cr", "2e", 0.1421, 0.25, 0.1048], ["Ni", "2e", 0.3452, 0.25, 0.5085], ["Ni", "2e", 0.5271, 0.25, 0.8986], ["Ni", "2e", 0.9275, 0.25, 0.6925], ["Ir", "2e", 0.7398, 0.25, 0.2963]], "relaxed_in": "r²SCAN", "starting_structure": "a calculated one from the Alexandria database"}, "ground_state": {"method": "r²SCAN", "program": "dft", "energy_above_hull_meV_per_atom": 107, "magnetic_order": "antiferromagnetic"}, "notes_on_the_results": {"notes": ["In the calculated order, spins are parallel out to 2.51 Å, and opposed in all of the Cr–Ni1 pairs at 2.58 Å and in all of the Cr–Cr pairs at 2.59 Å. That leaves out the Ni atoms with smaller moments. An element's sites are numbered as they come in the structure. The real crystal's pattern can be another.", "It isn't an altermagnet, since a translation takes one spin's atoms to the other's, which makes the two spins' bands the same at every k-point. None of the orders that were searched is one."]}}